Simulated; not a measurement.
{"formula": "C9H6O4Zn", "space_group": "P2_1/c", "property": "band gap under pressure", "method": {"name": "r²SCAN+rVV10, from cells of slightly less and more volume with the shape and atoms relaxed, at 0 K", "program": "dft", "known_error": "In our tests of r²SCAN on nine mostly stiff crystals without moments, the gap's dE/d ln V was on average 1.0 eV from the measured one and its dE/dP 7 meV per GPa, though a soft crystal's error per GPa can be many times that."}, "notes": ["The remaining notes are on the crystal's structure and ground state.", "The gap in r²SCAN+rVV10 is typically 20 to 30% too narrow, by our tests."], "caution": "Some of these results are doubtful; see the notes after them.", "values": {"gap_slope_with_pressure_meV_per_GPa": -147, "gap_slope_with_log_volume_eV": 2.19, "least_direct_gap_slope_with_log_volume_eV": 1.84, "hydrostatic_bulk_modulus_GPa": 14.9}, "structure": {"cell": {"a": 4.505, "b": 11.424, "c": 15.211, "beta": 93.11}, "sites": [["Zn", "4e", 0.1822, 0.1259, 0.0002], ["H", "4e", -0.1201, 0.5585, 0.0892], ["H", "4e", 0.066, 0.1329, 0.3099], ["H", "4e", 0.0906, 0.7098, 0.764], ["H", "4e", 0.1536, 0.6693, 0.1017], ["H", "4e", 0.2592, 0.0872, 0.5422], ["H", "4e", 0.3399, 0.576, 0.2958], ["C", "4e", 0.048, 0.5967, 0.1348], ["C", "4e", 0.2229, 0.5573, 0.6348], ["C", "4e", 0.2714, 0.6514, 0.7832], ["C", "4e", 0.3147, 0.7526, 0.4314], ["C", "4e", 0.2757, 0.5077, 0.1645], ["C", "4e", 0.3658, 0.5675, 0.7246], ["C", "4e", 0.4113, 0.659, 0.867], ["C", "4e", 0.3638, 0.0799, 0.6078], ["C", "4e", 0.4094, 0.5112, 0.2491], ["O", "4e", 0.0167, 0.1129, 0.8821], ["O", "4e", 0.0663, 0.7036, 0.4147], ["O", "4e", 0.3485, 0.0067, 0.0799], ["O", "4e", 0.4774, 0.7328, 0.5006]], "relaxed_in": "r²SCAN+rVV10", "starting_structure": "a measured one from the Crystallography Open Database"}, "ground_state": {"method": "r²SCAN+rVV10", "program": "dft", "energy_above_hull_meV_per_atom": 159, "band_gap_eV": 3.24, "magnetic_order": "none"}, "notes_on_the_results": {"notes": ["With 2% less and more volume (steps of 0.02 in ln V), and the shape and atoms relaxed, the pressure changes by +0.33 and −0.27 GPa, which is a bulk modulus of 14.9 GPa. Each 1% of volume changes a by 0.26%, b by 0.66% and c by 0.09%, and the angles too.", "The r²SCAN+rVV10 gap changes by −44 meV when squeezed and by +44 meV when stretched, so dE/d ln V is 2.19 eV and dE/dP is −146.8 meV per GPa.", "The least direct gap changes by −38 meV when squeezed and by +36 meV when stretched, so its dE/d ln V is 1.84 eV and its dE/dP is −123.6 meV per GPa.", "Its elastic constants didn't settle whether the structure is mechanically stable, and these results are for it with its symmetry kept.", "The remaining notes are on the crystal's structure and ground state.", "Its volume ends 7% smaller than in the measured structure from which it began."]}, "run_times": {"this_property": ["r²SCAN+rVV10 relaxation in a fixed cell, 9 runs (80 atoms, 60 k-points): from 46 s (5 steps) to 1.8 min (10 steps) on 16 vCPUs, summing to 9.9 min.", "r²SCAN+rVV10 single point with band energies, 3 runs (80 atoms, 12 k-points): from 23 s (bands at 32 k-points) to 32 s (bands at 52 k-points) on 16 vCPUs, summing to 85 s.", "Together these used 3.0 vCPU-hours."]}}